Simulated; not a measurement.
{"formula": "BaNb2O6", "space_group": "C222_1", "property": "barrier to an ion's migration", "of": {"ion": "Ba", "charge": 2, "mechanism": "vacancy", "path": "the easiest"}, "method": {"name": "HSE06 in a supercell, on paths from nudged elastic bands in the learned potential PET-MAD", "program": "The DFT code, with UPET 0.3.1 and ASE 3.30 for the paths", "known_error": "In our tests on 21 barriers of charged defects in insulators, nearly all of them vacancies, HSE06 missed the measured one by 0.16 eV on average and was too low in 17, where r²SCAN missed by 0.13 eV."}, "notes": ["The barrier is the least energy, above the lowest form of one isolated vacancy, at which the hops that were found join into an endless path. The energy to make the vacancy, its binding to other defects, and zero-point motion are left out.", "The supercell has 108 atoms and repeats every 10.3 Å, with the crystal's lattice held. The vacancy is made by removing Ba²⁺, against a uniform background charge, so no polaron goes with it. The lattice is r²SCAN's, and HSE06's own could give another barrier. The potential has no notion of charge, so its own energies may be those of another charge.", "The potential's own figures and the size corrections come from structures that the learned potential PET-MAD relaxed and DFT didn't. The potential was trained on r²SCAN, and has no notion of charge.", "Each energy has its own size correction, for the strain between the defect and its periodic copies, which the potential finds in a cell of 324 atoms. By a sum over point charges, the charge's interaction with its copies makes the barrier too high by about 0.5 eV divided by the static permittivity, which wasn't calculated.", "HSE06 samples the supercell's whole zone with one special k-point.", "An element's sites are numbered in the order in which the structure lists them.", "Fixed settings of the search for hops, unless a run says otherwise: BFGS relaxes the defect's forms to 0.015 eV/Å or for 150 steps, whichever comes first. Each hop is first relaxed halfway along, in up to 5 of the roomiest ways past the atoms in between. Only hops that may bear on a barrier, and a few more, get a band, by one of those ways. Another way gets one only if its middle lies below that band's top, so a lower way can be missed. A band starts with 5 to 9 images between its ends, and has springs of 1 eV/Å² and the improved tangent. FIRE moves it to 0.3 eV/Å or for 25 steps, and then, with its top image climbing and looser limits for the others, to 0.04 eV/Å or for 80 steps. A band that passes a resting place is split there. A top image that hasn't settled is then moved on its own, by BFGS. A hop is given up if its ends relax to other places, if over 0.12 eV/Å is left on its top image, or if an atom jumps over 2.2 Å between images. In a larger cell BFGS relaxes each form and saddle to 0.01 eV/Å or for 110 steps, with a saddle kept from moving along its unstable mode, or along its band if none is found. It counts as lost there if its fastest atom's distance to one of its 4 nearest neighbours changes by over 0.3 Å. Any band still running 120 minutes into the search is stopped, and so is any relaxation at 180 minutes.", "Fixed settings of the denser bands in PET-MAD: up to 12 hops that still have no saddle, and may decide the easiest path or the barrier that was asked for, get such bands from two starts, and keep the lower. Those have 7 to 35 images between their ends, whatever number the run has set, and springs of 5 eV/Å². FIRE moves them whole for up to 250 steps, and only then do their top images climb, by BFGS. They are given up 220 minutes into the search, and in this potential the search's other two limits on time are 180 minutes longer than usual.", "Fixed settings of DFT's correction of a hop: it takes up to 10 quasi-Newton steps, which start from the potential's force constants and move no atom over 0.2 Å. They end once the next is predicted to change the energy by under 0.02 eV, or 0.06 after the last that is allowed, and that change is added. A saddle whose first forces reach 0.15 eV/Å (rms) is also tested by a step off it, if any step is left. HSE06 takes its own such steps after the semilocal functional's, from that one's geometry and force constants wherever it has settled the cell.", "The remaining notes are on the crystal's structure and ground state.", "A real form can lie above another if it is made at high pressure or temperature. DFT can also misrank two forms, as r²SCAN puts rutile above anatase, and hcp Co above bcc.", "In a wide-gap oxide of Ti, V, Nb, Ta, Mo or W, the gap in r²SCAN is typically 0 to 15% below the measured edge of absorption, by our tests."], "caution": "Some of these results are doubtful; see the notes after them.", "structure": {"cell": {"a": 7.821, "b": 12.28, "c": 10.34}, "sites": [["Ba", "4b", 0, 0.0735, 0.25], ["Ba", "4b", 0, 0.6304, 0.25], ["Nb", "8c", 0.2284, 0.3617, 0.0722], ["Nb", "8c", 0.2318, 0.1431, 0.9228], ["O", "4a", 0.1979, 0, 0], ["O", "4a", 0.8089, 0, 0], ["O", "8c", -0.0003, 0.3799, 0.4649], ["O", "8c", -0.0021, 0.1589, 0.6146], ["O", "8c", 0.2197, 0.201, 0.3914], ["O", "8c", 0.2147, 0.4189, 0.25], ["O", "8c", 0.2191, 0.2035, 0.1078]], "relaxed_in": "r²SCAN", "starting_structure": "a measured one from the Crystallography Open Database"}, "values": {"barrier_eV": 1.88, "path_crosses_the_crystal": "along a", "hops_calculated_in_DFT": [{"between": "Ba2 and Ba1", "length_Å": 3.97, "direction": "in the ab plane", "saddle_above_the_lowest_form_eV": 1.88}], "energy_above_the_lowest_form_eV": {"Ba2": 0.0, "Ba1": 0.07}, "neighbours_of_the_moving_ion": {"at_the_limiting_saddle": "5 O at 2.35 to 2.66 Å and 4 Nb at 3.35 to 3.55 Å", "nearest_other_atom_there": "O at 3.73 Å", "nearest_O_there_had_they_not_moved": "1.98 to 2.78 Å", "nearest_O_when_it_is_on_its_lattice_site": "12 at 2.75 to 3.18 Å"}, "size_correction_in_the_barrier_eV": -0.17, "by_the_learned_potential_alone": {"barrier_eV": 2.09, "energies_along_the_limiting_hop_without_size_correction_eV": [0.0, 0.3, 1.06, 1.88, 2.26, 1.62, 0.78, 0.26, 0.04], "limiting_hop_bows_by_Å": 0.3}}, "ground_state": {"method": "r²SCAN", "program": "dft", "energy_above_hull_meV_per_atom": 7, "magnetic_order": "none"}, "notes_on_the_results": {"notes": ["As the potential relaxes it, without DFT, the vacancy is lowest at Ba2. It is 0.03 eV higher at Ba1.", "For comparison, r²SCAN by the DFT code puts the limiting saddle 2.08 eV above the same form of the vacancy, with the same correction for the cell's size, where HSE06 has 1.88.", "On the vacancy as r²SCAN had relaxed it, HSE06 found forces of 0.30 eV/Å (rms), and took 1 step, which moved atoms by up to 0.06 Å. On the saddle as r²SCAN had relaxed it, HSE06 found forces of 0.30 eV/Å (rms), and took 1 step, which moved atoms by up to 0.12 Å.", "In the supercell the potential has 2.26 eV for the saddle that limits its own easiest path, and on the same structures, with no atom moved, a second potential, PET-OMat, has 2.44 eV.", "The search follows a limited number of forms and hops, and can miss a lower path. Of 4 candidate hops, 1 was followed to a saddle.", "The remaining notes are on the crystal's structure and ground state.", "The crystal lies 7 meV per atom above another structure of this formula, a measured one (COD 1534920) in space group P2_1/c."]}, "run_times": {"this_property": ["HSE06 single point, 9 runs: from 36 s (36 atoms, 8 k-points) to 1.7 min (107 atoms, 1 k-point, charged cell) on 16 vCPUs (AMD EPYC), summing to 13 min.", "r²SCAN single point, 7 runs: from 16 s (36 atoms, 8 k-points) to 45 s (107 atoms, 1 k-point, charged cell) on 4 vCPUs (AMD EPYC), summing to 4.0 min.", "The learned potential PET-MAD, relaxations and nudged elastic bands for a vacancy's hops, then single points of the smaller cell in PET-OMat (107 atoms, at least 1 path, minima and saddles relaxed again with 323 atoms): 6.4 min on 16 vCPUs (AMD EPYC).", "The learned potential PET-MAD, finite-difference Hessian to precondition DFT's steps, 3 runs (107 atoms): 2.8 to 2.9 min each on 4 vCPUs (AMD EPYC), summing to 8.6 min.", "Together these used 6.0 vCPU-hours."]}}